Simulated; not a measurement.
{"formula": "MgZr4Co2In4", "space_group": "P2/m", "property": "magnetic moments under pressure", "method": {"name": "r²SCAN, from cells of slightly less and more volume with the shape and atoms relaxed, at 0 K", "program": "dft", "known_error": "In our tests of r²SCAN on three strongly magnetic metals, the net moment's fall with pressure was within 12% of the measured one in two of them, but three times too small in YFe₂, and in 29 crystals whose d ln m/d ln V was 1 or more, another meta-GGA found no magnetic order in half, and typically differed by a factor of two in the rest."}, "notes": ["The remaining notes are on the crystal's structure and ground state.", "r²SCAN puts the magnetic metals Cr, Fe and Co too low in energy beside many of their compounds, so one that has been made can seem unstable, most of all where that element is among its competing phases.", "r²SCAN can give a metal moments that are too large, or that the real one lacks, and can choose the wrong order."], "structure": {"cell": {"a": 7.592, "b": 3.27, "c": 9.023, "beta": 92.75}, "sites": [["Mg", "1a", 0, 0, 0], ["Zr", "2n", 0.2949, 0.5, 0.5628], ["Zr", "2n", 0.328, 0.5, 0.1583], ["Co", "2m", 0.4296, 0, 0.3671], ["In", "2m", 0.0464, 0, 0.3275], ["In", "2m", 0.3328, 0, 0.8613]], "relaxed_in": "r²SCAN", "starting_structure": "a calculated one, made by putting other elements into a structure from the Materials Project or the Crystallography Open Database and relaxing it with the learned potential PET-OMat"}, "values": {"log_moment_slope_with_log_volume": 1.82, "hydrostatic_bulk_modulus_GPa": 89.5}, "ground_state": {"method": "r²SCAN", "program": "dft", "energy_above_hull_meV_per_atom": 39, "magnetic_order": "ferrimagnetic"}, "notes_on_the_results": {"notes": ["With 2% less and more volume (steps of 0.02 in ln V), and the shape and atoms relaxed, in the same magnetic order, the pressure changes by +1.88 and −1.70 GPa, which is a bulk modulus of 89.5 GPa. Each 1% of volume changes a by 0.39%, b by 0.37% and c by 0.23%, and the angles too.", "The integral of the spin density's size, which is 0.28 μB per atom, changes by −3.65% when squeezed and by +3.64% when stretched, so d ln m/d ln V is 1.82. The net moment changes by −0.017 and +0.018 μB per formula unit."]}, "run_times": {"this_property": ["r²SCAN relaxation in a fixed cell, 7 runs (22 atoms, 208 k-points, spin-polarised): from 2.8 min (3 steps) to 5.5 min (4 steps) on 16 vCPUs (AMD EPYC), summing to 27 min."]}}